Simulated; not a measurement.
{"formula": "MgZrAuIn", "space_group": "Pmmm", "property": "Bader charges", "method": {"name": "r²SCAN, with Bader's analysis of the density", "program": "our DFT code", "known_error": "In our tests on over 100 crystals, our DFT code's and VASP's mean charges of an element differed by 0.01 e in the median, and by about 0.3 e at most, in perchlorates, where our DFT code's match a calculation with all the electrons."}, "notes": ["A Bader charge is not an oxidation state: in a salt it's usually smaller, and in an alloy it also counts how the atoms share the space.", "Our own script averages the atoms' charges, and gives any maximum of the density on a bond between two like atoms of a non-metal or metalloid to those atoms.", "Electrons between the atoms, as in an electride, count as an atom's unless the density has a maximum there.", "The values leave out spin–orbit coupling."], "values": {"mean_charges_e": {"Mg": 1.53, "Zr": 1.3, "Au": -1.88, "In": -0.94}, "mean_basin_volumes_Å3": {"Mg": 6.4, "Zr": 16.7, "Au": 30.5, "In": 26.8}}, "structure": {"cell": {"a": 4.062, "b": 4.39, "c": 4.508}, "sites": [["Mg", "1a", 0, 0, 0], ["Zr", "1g", 0, 0.5, 0.5], ["Au", "1f", 0.5, 0.5, 0], ["In", "1d", 0.5, 0, 0.5]], "relaxed_in": "r²SCAN", "starting_structure": "a calculated one from the Alexandria database"}, "ground_state": {"method": "r²SCAN", "program": "our DFT code", "energy_above_hull_meV_per_atom": 98, "magnetic_order": "none"}, "run_times": {"this_property": ["Our DFT code, r²SCAN single point with Bader charges (4 atoms, 2,640 k-points): 25 s on 4 vCPUs (AMD EPYC)."]}}